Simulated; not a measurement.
{"formula": "TiNiGe", "space_group": "Pnma", "property": "surface energy and work function", "of": {"face": "(2 1 0)", "termination": "Ge, with Ti at 0.15 Å beneath it as cut"}, "method": {"name": "r²SCAN on a slab", "program": "dft", "known_error": "In our r²SCAN tests, work functions were 0.2 eV too low on average and up to 0.7 (37 faces of 16 crystals), and five elements' mean surface energies within 21% of measurement; compounds' are untested."}, "notes": ["The slab has no spin, so any moment that Ni would take up at the face is left out.", "The surface stress is rough: in our test on one face of a metal, it went from 0.8 to 1.9 N/m with the mesh and the thickness.", "The slab is bare and stoichiometric. A learned potential (PET-OMat) chose its cut and starting positions, from which r²SCAN relaxed it. A reconstruction may have been missed, and no other thickness was tried.", "The remaining notes are on the crystal's structure and ground state.", "A real form can lie above another if it is made at high pressure or temperature. DFT can also misrank two forms, as r²SCAN puts rutile above anatase, and hcp Co above bcc."], "structure": {"cell": {"a": 6.231, "b": 3.723, "c": 7.092}, "sites": [["Ti", "4c", 0.0246, 0.25, 0.1874], ["Ni", "4c", 0.1374, 0.25, 0.56], ["Ge", "4c", 0.2575, 0.25, 0.8796]], "relaxed_in": "r²SCAN", "starting_structure": "a calculated one from the Materials Project", "slab": {"atoms": 60, "thickness_A": 11.9, "surface_cell": {"a": 7.09, "b": 9.71, "gamma": 90.0}}}, "values": {"surface_energy_J_per_m2": 1.88, "work_function_eV": 4.58, "tensile_surface_stress_averaged_over_directions_N_per_m": 1.9, "outer_atoms_move_out_from_slab_middle_A": {"Ge": 0.09}}, "ground_state": {"method": "r²SCAN", "program": "dft", "energy_above_hull_meV_per_atom": 48, "magnetic_order": "none"}, "notes_on_the_results": {"notes": ["The cut breaks 17.4 Ti–Ni (2.77 to 2.98 Å), 11.6 Ni–Ge (2.35 to 2.41 Å), 11.6 Ti–Ge (2.60 to 2.68 Å), 8.7 Ti–Ti (3.24 to 3.26 Å) and 2.9 Ni–Ni (2.67 Å) bonds per nm², for the two new faces together.", "The remaining notes are on the crystal's structure and ground state.", "The crystal lies 48 meV per atom above another structure of this formula, one built by analogy with a form of TiPtGe, in space group F-43m."]}, "run_times": {"this_property": ["The learned potential PET-OMat, first guess at the structure, which DFT may not use (12 atoms): 9 s on 4 vCPUs (AMD EPYC).", "The learned potential PET-OMat, screening and relaxations of candidate slabs, 3 runs (at most 112 atoms): from 70 s (1 face) to 3.9 min (13 faces) on 16 vCPUs (AMD EPYC), summing to 6.4 min.", "r²SCAN relaxation in a fixed cell (60 atoms, 24 k-points, cell with vacuum, 5 steps): 6 s on one H100 GPU.", "r²SCAN single point (60 atoms, 48 k-points, cell with vacuum): 5 s on one H100 GPU.", "r²SCAN single point (12 atoms, 1,344 k-points): 84 s on 4 vCPUs (Intel Xeon 6975P-C).", "r²SCAN relaxation in a fixed cell, 2 runs (24 atoms, 60 k-points, cell with vacuum): 21 s (4 steps) and 27 s (6 steps) on 16 vCPUs (AMD EPYC).", "r²SCAN single point, 4 runs: from 19 s (12 atoms, 1,350 k-points) to 27 s (24 atoms, 120 k-points, cell with vacuum) on 16 vCPUs (AMD EPYC), summing to 86 s.", "Together these used 2.4 vCPU-hours and 11 s of an H100.", "These runs were for 3 cuts of its faces together."]}}